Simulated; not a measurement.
{"formula": "Na2Pt(OH)6", "space_group": "P-3", "property": "electric field gradients and quadrupole couplings", "method": {"name": "r²SCAN+rVV10", "program": "dft", "known_error": "In our tests on 74 crystals, 83 quadrupole couplings of various elements lay typically 10% from the measured ones, and within 25% four times in five, though small ones can be far off."}, "notes": ["The gradients are for atoms at rest. Vzz is the tensor's principal value of largest size. A coupling is the size of eQVzz/h, for the isotope's tabulated quadrupole moment Q (Stone, IAEA, INDC(NDS)-0833, 2021).", "Spin–orbit coupling is left out, which can move the gradients at and beside Pt. In our tests it moved some heavy elements' by next to nothing, and Bi's in Bi₂Se₃ by over half.", "Our tests had no ²H. Where water or a CH₃, NH₃ or NH₄ group turns, a measured coupling is an average, and can be far smaller.", "The remaining notes are on the crystal's structure and ground state.", "In our tests on compounds of Rh, Ir, Pd, Pt or Au with oxygen or a halogen, the gap in r²SCAN+rVV10 was typically 30 to 50% narrower than HSE06's, which may itself be too wide."], "structure": {"cell": {"a": 5.758, "c": 4.545}, "sites": [["Na", "2d", "1/3", "2/3", -0.056], ["Pt", "1a", 0, 0, 0], ["O", "6g", 0.0216, 0.3025, 0.247], ["H", "6g", 0.1479, 0.3325, 0.4057]], "relaxed_in": "r²SCAN+rVV10", "starting_structure": "a measured one, of the deuterated compound, from the Crystallography Open Database"}, "values": {"sites": {"Na": {"Vzz_1e21_V_per_m2": 0.76, "asymmetry": 0.0, "Vzz_axis": "along c", "isotope": "23Na", "quadrupole_coupling_size_MHz": 1.91, "highest_NQR_line_MHz": 0.956}, "Pt": {"Vzz_1e21_V_per_m2": null}, "O": {"Vzz_1e21_V_per_m2": -12.9, "asymmetry": 0.74, "isotope": "17O", "quadrupole_coupling_size_MHz": 8.01, "highest_NQR_line_MHz": 2.21}, "H": {"Vzz_1e21_V_per_m2": 3.68, "asymmetry": 0.09, "isotope": "2H", "quadrupole_coupling_size_MHz": 0.254, "highest_NQR_line_MHz": 0.196}}}, "ground_state": {"method": "r²SCAN+rVV10", "program": "dft", "energy_above_hull_meV_per_atom": 0, "magnetic_order": "none"}, "notes_on_the_results": {"notes": ["In 10²¹ V/m², Vzz comes out as +1.2 (asymmetry 0.00) at Pt. That isn't given as a value, since it's what is left of large parts that cancel, on which our codes have disagreed.", "The remaining notes are on the crystal's structure and ground state.", "Its volume ends 7% smaller than in the measured structure from which it began. The calculation leaves out thermal and zero-point expansion."]}, "run_times": {"this_property": ["r²SCAN+rVV10 single point with electric field gradients (15 atoms, 324 k-points): 3 s on 16 vCPUs (AMD EPYC)."]}}